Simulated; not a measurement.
{"subject": "A step of wet etching: the Si–O bond of Si(CH₃)₂–O in the ring Si(CH₃)₂O(SiH₂O)₂, attacked in water by HF, with 3 further water molecules", "context": "The cluster is a free molecule that stands for one site of a low-k organosilicate, with no lattice to hold it. The etchant is met in dilute HF. Clusters and etchants are crossed systematically, so this needn't be a workable etch, and one step's rate isn't a film's etch rate.", "cluster_smiles": "C[Si:1]1(C)O[SiH2]O[SiH2][O:2]1", "etchant_smiles": "[FH:3]", "numbered_atoms": "1 is the centre, 2 leaves it, and 3 or an atom like it attacks. Protons on N, O, S and halogens are free to move, so the names are of the starting forms.", "total_charge": 0, "method": {"search": "A learned potential (OrbMol-v2), with a correction for the solvent that we fitted to DFT, searched at random for the complexes, intermediates and saddles, with protons passing directly or by way of the other molecules. It kept only paths on which the named etchant breaks the named bond, though a water may bind the centre too, and which leave the cluster's other bonds whole. So an attack by another of the molecules, on another bond or on a capping group may be faster. Most of that search ran on a quicker network that we taught to copy the potential, which then refined the lowest. All structures are closed shells, so no path by way of radicals, or of the solid's own electrons and holes, was searched.", "structures_and_vibrations": "B3LYP-D4 in PySCF, in a C-PCM continuum of water with SMD's radii (but at least 2 Å for metals), then converged the lowest candidates, followed each saddle downhill to both its ends by relaxations in short steps, and gave the vibrations, by differences of its forces. Its basis is def2-SVP on H to F, and def2-TZVP on heavier atoms without the main groups' f functions, with diffuse functions on N, chalcogens and halogens. Every structure, vibration and energy here is from DFT or beyond. ", "energies": "Final energies are single points by PySCF, in the def2-TZVPD basis with density fitting, in SMD's continuum of water at 25 °C, with SMD18's radii for Br and I and at least 2 Å for each metal. Elements past Kr have def2's scalar-relativistic core potentials, and there is no other relativity, no spin–orbit coupling and no counterpoise correction. The second continuum is C-PCM, with 1.2 times the van der Waals radii (1.32 Å for H, and at least 2.4 Å for metals) and no surface tensions. The values in a vacuum are on the same structures. There most ions with two or more negative charges don't bind their last electrons, which only the basis holds in. CCSD(T) is a composite estimate of its basis limit in a vacuum, with ωB97M-V's solvation energy added: Hartree–Fock in quadruple zeta, MP2's correlation extrapolated from triple and quadruple zeta (both by PySCF), and Psi4's DLPNO-CCSD(T) less its local MP2 in triple zeta, with its normal cut-offs, but for a tight one on pairs and looser ones on triples. The bases are jun-cc-pV(n+d)Z for H, B to F and Al to Cl, cc-pwCVnZ for the d block, and aug-cc-pwCVnZ less its highest diffuse shell for the heavier p block, with core potentials from Cu on. The d block's outer cores and the heavier p block's d shells are correlated, and other cores are frozen. On 14 small reactions of ours, the local approximation was 0.014 eV (0.6% of their mean size) from canonical CCSD(T) on average, and at most 0.04 eV (3%), and bound every complex a little too weakly.", "charges_and_bond_orders": "Charges, Wiberg's bond orders (both in intrinsic atomic orbitals) and frontier levels are ωB97M-V's in SMD. Atoms are numbered by their lines in that point's own structure, and angles are in degrees.", "free_energies": "A free energy adds to each method's energy the zero-point and thermal terms of a rigid rotor and harmonic oscillator, with Grimme's free-rotor entropy for soft modes, at 1 mol/L. Each state is the lowest arrangement that was found for it, with no symmetry number or entropy of conformers, so values are for one bond. Changes of conformer and of hydrogen bonds, the moves of protons away from an intermediate's centre or within the reactants' and products' complexes, and a metal's uptake of water are all taken to be fast.", "barriers_and_rates": "The barrier is the largest rise in free energy along the path, from the separate reactants, their complex, or any intermediate that is reached before that rise's top. B3LYP-D4, with estimated thermal terms, judges which minima off the path are so reached. But where such a minimum seemed deep enough to raise the barrier, and its way in lay within about 30 kJ/mol of that top, ωB97M-V at 25 °C settles it for all methods. Every method's barrier is along the path that is lowest by ωB97M-V, which needn't be its own lowest. Rates are Eyring's, with no tunnelling or recrossing. The continuum is that of pure water at 25 °C at every temperature, which is a rough stand-in for a hot or concentrated bath, and its own entropy is counted in the energy. Bringing molecules together costs a gas's entropy here, so a barrier from the separate reactants probably grows too fast with temperature, by roughly 15 kJ/mol in 100 K, and these rates give no reliable activation energy."}, "known_errors": "These calculations missed their check against measurements, in every method. On 31 measured rates of molecules in water, ωB97M-V's barriers are 13 kJ/mol (17%) off on average, which is over a hundredfold in rate. It orders 49 of 53 clearly different pairs of molecules' rates rightly, but its differences are about as far off as the measured ones are large. Against 19 etch rates of Si, Ge and their compounds, each taken as one site's barrier, it's 27 kJ/mol (30%) off, and orders only 16 of 21 clear pairs rightly, so it doesn't predict selectivities. Its 22 activation energies are 30 kJ/mol (51%) too low on average. No molecule tested an oxidation, fluoride's attack on Si, or any bond of Si or Ge but Si–O, and nothing tested HfO₂, ZrO₂, a low-k film or any III–V compound but AlN. For Si–O bonds, ωB97M-V's barriers are 13 kJ/mol (19%) too high on average for four methylsiloxanes with H₃O⁺ and OH⁻, but 30 (30%) too low against six etch rates of silica. In our own tests, three new searches in place of the one, with an earlier and less thorough way of following them up, moved 102 barriers by 4 kJ/mol (6%) on average, 13 of them by over 10, and by at most 26. Converging and vibrating the structures again in a triple-zeta basis on every atom moved 21 smaller cases' barriers by 1.2 kJ/mol (1.4%) on average, and by at most 4. The forces leave out the grid's response. Adding it, on a finer grid, moved 34 structures' free energies by 0.3 kJ/mol on average (0.4% of a typical barrier), and by at most 3.", "separate_reactants": {"about": "The zero of every level is the cluster alone at 1 mol/L, and the etchant together with its waters at 1 mol/L, each in the continuum.", "cluster": {"centre": "Si2", "centre's_charge": 1.73, "centre's_neighbours": [{"atoms": "Si2–O8", "group": "O(Si), which leaves", "length_ang": 1.667, "bond_order": 0.7, "charge": -1.01, "hydrogen_bonds_accepted": 0}, {"atoms": "Si2–C1", "group": "CH₃", "length_ang": 1.846, "bond_order": 0.82, "charge": -0.93, "angle_from_the_leaving_atom": 109}, {"atoms": "Si2–C3", "group": "CH₃", "length_ang": 1.847, "bond_order": 0.82, "charge": -0.93, "angle_from_the_leaving_atom": 109}, {"atoms": "Si2–O4", "group": "O(Si)", "length_ang": 1.668, "bond_order": 0.7, "charge": -1.01, "hydrogen_bonds_accepted": 0, "angle_from_the_leaving_atom": 105}], "highest_filled_eV": -10.246, "lowest_empty_eV": 0.933}, "etchant_with_its_waters": {"molecules": "HF + 3 H₂O", "highest_filled_eV": -11.694}}, "mechanism": "associative: the centre takes a new group, and the bond breaks afterwards", "lowest_path_found": [{"point": "the reactants' complex", "molecules": "Si₃C₂H₁₀O₃ + HF + 3 H₂O", "free_energy_at_25_C_kJ_per_mol": {"ωB97M-V": 31.6, "PBE0-D3(BJ)": 29.7, "r²SCAN-D4": 31.8, "LC-ωPBE-D3(BJ)": 29.5, "ωB97M-V in C-PCM": 34.7}, "energy_without_thermal_terms_by_ωB97M-V_kJ_per_mol": -21.1, "centre": "Si2", "centre's_charge": 1.7, "centre's_neighbours": [{"atoms": "Si2–O8", "group": "O(Si), which leaves", "length_ang": 1.678, "bond_order": 0.69, "charge": -1.0, "hydrogen_bonds_accepted": 1}, {"atoms": "Si2–C1", "group": "CH₃", "length_ang": 1.84, "bond_order": 0.85, "charge": -0.91, "angle_from_the_leaving_atom": 110}, {"atoms": "Si2–C3", "group": "CH₃", "length_ang": 1.846, "bond_order": 0.83, "charge": -0.92, "angle_from_the_leaving_atom": 109}, {"atoms": "Si2–O4", "group": "O(Si)", "length_ang": 1.678, "bond_order": 0.69, "charge": -1.0, "hydrogen_bonds_accepted": 1, "angle_from_the_leaving_atom": 104}]}, {"point": "saddle 1", "what": "Between the two ends of its descents, Si2–F9 forms, H23 moves from F9 to O11 and H26 moves from O11 to O10.", "unstable_mode_per_cm": "545i", "that_mode_mostly_changes": ["O11–H26", "O10–H26"], "free_energy_at_25_C_kJ_per_mol": {"ωB97M-V": 82.4, "PBE0-D3(BJ)": 86.8, "r²SCAN-D4": 75.5, "LC-ωPBE-D3(BJ)": 84.3, "ωB97M-V in C-PCM": 93.5}, "energy_without_thermal_terms_by_ωB97M-V_kJ_per_mol": 27.3, "note": "By ωB97M-V, with the thermal terms, it lies under a neighbouring minimum, and so is no barrier from that side.", "centre": "Si2", "centre's_charge": 1.66, "centre's_neighbours": [{"atoms": "Si2–O8", "group": "O(Si), which leaves", "length_ang": 1.84, "bond_order": 0.48, "charge": -1.03, "hydrogen_bonds_accepted": 1}, {"atoms": "Si2–C1", "group": "CH₃", "length_ang": 1.878, "bond_order": 0.81, "charge": -0.89, "angle_from_the_leaving_atom": 93}, {"atoms": "Si2–C3", "group": "CH₃", "length_ang": 1.872, "bond_order": 0.81, "charge": -0.9, "angle_from_the_leaving_atom": 95}, {"atoms": "Si2–O4", "group": "O(Si)", "length_ang": 1.697, "bond_order": 0.67, "charge": -1.0, "hydrogen_bonds_accepted": 0, "angle_from_the_leaving_atom": 91}, {"atoms": "Si2–F9", "group": "F", "length_ang": 1.888, "bond_order": 0.35, "charge": -0.64, "hydrogen_bonds_accepted": 1, "angle_from_the_leaving_atom": 173}], "other_changing_bonds": [{"atoms": "F9–H23", "length_ang": 1.523, "bond_order": 0.15}, {"atoms": "O10–H26", "length_ang": 1.201, "bond_order": 0.42}, {"atoms": "O11–H26", "length_ang": 1.218, "bond_order": 0.41}]}, {"point": "intermediate 1", "what": "an adduct", "molecules": "Si₃C₂H₁₀O₃F⁻ + H₃O⁺ + 2 H₂O", "free_energy_at_25_C_kJ_per_mol": {"ωB97M-V": 91.1, "PBE0-D3(BJ)": 92.1, "r²SCAN-D4": 84.4, "LC-ωPBE-D3(BJ)": 92.3, "ωB97M-V in C-PCM": 103.4}, "energy_without_thermal_terms_by_ωB97M-V_kJ_per_mol": 31.2, "centre": "Si2", "centre's_charge": 1.68, "centre's_neighbours": [{"atoms": "Si2–O8", "group": "O(Si), which leaves", "length_ang": 1.928, "bond_order": 0.41, "charge": -1.02, "hydrogen_bonds_accepted": 1}, {"atoms": "Si2–C1", "group": "CH₃", "length_ang": 1.878, "bond_order": 0.8, "charge": -0.9, "angle_from_the_leaving_atom": 91}, {"atoms": "Si2–C3", "group": "CH₃", "length_ang": 1.876, "bond_order": 0.81, "charge": -0.89, "angle_from_the_leaving_atom": 90}, {"atoms": "Si2–O4", "group": "O(Si)", "length_ang": 1.725, "bond_order": 0.63, "charge": -0.98, "hydrogen_bonds_accepted": 1, "angle_from_the_leaving_atom": 87}, {"atoms": "Si2–F9", "group": "F", "length_ang": 1.761, "bond_order": 0.45, "charge": -0.68, "hydrogen_bonds_accepted": 0, "angle_from_the_leaving_atom": 174}]}, {"point": "saddle 2", "what": "Between the two ends of its descents, Si2–O8 breaks, H27 moves from O11 to O10 and H28 moves from O10 to O8.", "unstable_mode_per_cm": "340i", "that_mode_mostly_changes": ["O10–H27", "O11–H27"], "free_energy_at_25_C_kJ_per_mol": {"ωB97M-V": 87.0, "PBE0-D3(BJ)": 86.6, "r²SCAN-D4": 78.9, "LC-ωPBE-D3(BJ)": 87.0, "ωB97M-V in C-PCM": 98.3}, "energy_without_thermal_terms_by_ωB97M-V_kJ_per_mol": 32.3, "note": "By ωB97M-V, with the thermal terms, it lies under a neighbouring minimum, and so is no barrier from that side.", "centre": "Si2", "centre's_charge": 1.68, "centre's_neighbours": [{"atoms": "Si2–O8", "group": "O(Si), which leaves", "length_ang": 1.963, "bond_order": 0.39, "charge": -1.01, "hydrogen_bonds_accepted": 1}, {"atoms": "Si2–C1", "group": "CH₃", "length_ang": 1.875, "bond_order": 0.81, "charge": -0.9, "angle_from_the_leaving_atom": 89}, {"atoms": "Si2–C3", "group": "CH₃", "length_ang": 1.877, "bond_order": 0.81, "charge": -0.9, "angle_from_the_leaving_atom": 90}, {"atoms": "Si2–O4", "group": "O(Si)", "length_ang": 1.718, "bond_order": 0.64, "charge": -0.99, "hydrogen_bonds_accepted": 1, "angle_from_the_leaving_atom": 87}, {"atoms": "Si2–F9", "group": "F", "length_ang": 1.753, "bond_order": 0.46, "charge": -0.68, "hydrogen_bonds_accepted": 0, "angle_from_the_leaving_atom": 175}], "other_changing_bonds": [{"atoms": "O8–H28", "length_ang": 1.565, "bond_order": 0.17}, {"atoms": "O10–H27", "length_ang": 1.268, "bond_order": 0.37}, {"atoms": "O10–H28", "length_ang": 1.024, "bond_order": 0.67}, {"atoms": "O11–H27", "length_ang": 1.155, "bond_order": 0.47}]}, {"point": "the products' complex", "molecules": "Si₃C₂H₁₁O₃F + 3 H₂O", "free_energy_at_25_C_kJ_per_mol": {"ωB97M-V": 4.2, "PBE0-D3(BJ)": 5.3, "r²SCAN-D4": 1.8, "LC-ωPBE-D3(BJ)": 9.6, "ωB97M-V in C-PCM": 9.8}, "energy_without_thermal_terms_by_ωB97M-V_kJ_per_mol": -51.6, "centre": "Si2", "centre's_charge": 1.77, "centre's_neighbours": [{"atoms": "Si2–O8", "group": "OH(Si), which leaves", "length_ang": 4.804, "bond_order": 0, "charge": -0.91, "hydrogen_bonds_accepted": 1}, {"atoms": "Si2–C1", "group": "CH₃", "length_ang": 1.84, "bond_order": 0.84, "charge": -0.93}, {"atoms": "Si2–C3", "group": "CH₃", "length_ang": 1.842, "bond_order": 0.84, "charge": -0.93}, {"atoms": "Si2–O4", "group": "O(Si)", "length_ang": 1.652, "bond_order": 0.72, "charge": -1.0, "hydrogen_bonds_accepted": 1}, {"atoms": "Si2–F9", "group": "F", "length_ang": 1.643, "bond_order": 0.6, "charge": -0.58, "hydrogen_bonds_accepted": 1}]}], "barrier": {"at_25_C_kJ_per_mol": {"ωB97M-V": 91.1, "PBE0-D3(BJ)": 92.1, "r²SCAN-D4": 84.4, "LC-ωPBE-D3(BJ)": 92.3, "ωB97M-V in C-PCM": 103.4}, "range_over_the_methods_kJ_per_mol": 19.0, "that_range_as_percent_of_ωB97M-V's_barrier": 21, "by_ωB97M-V_it_runs": "from the separate reactants to intermediate 1", "its_parts_by_ωB97M-V_kJ_per_mol": {"energy_in_a_vacuum": 89.7, "the_continuum": -58.5, "zero_point_energy": 7.7, "thermal_enthalpy": -0.2, "minus_T_times_entropy": 52.4}, "the_same_rise_by_the_structures'_B3LYP-D4_kJ_per_mol": 97.3}, "rates": [{"celsius": 25, "barrier_by_ωB97M-V_kJ_per_mol": 91.1, "log10_of_the_rate_per_second_with_1_mol_per_L_of_etchant": {"ωB97M-V": -3.2, "PBE0-D3(BJ)": -3.3, "r²SCAN-D4": -2.0, "LC-ωPBE-D3(BJ)": -3.4, "ωB97M-V in C-PCM": -5.3}, "log10_of_the_dilute_rate_constant_from_the_separate_reactants_by_ωB97M-V_L_per_mol_s": -3.2}, {"celsius": 80, "barrier_by_ωB97M-V_kJ_per_mol": 101.3, "log10_of_the_rate_per_second_with_1_mol_per_L_of_etchant": {"ωB97M-V": -2.1, "PBE0-D3(BJ)": -2.3, "r²SCAN-D4": -1.1, "LC-ωPBE-D3(BJ)": -2.3, "ωB97M-V in C-PCM": -3.9}}], "net_reaction": {"about": "That bond's reaction with the neutral reagent, between separate molecules in the continuum with no explicit water, each at 1 mol/L but for water, which is pure. Against eight measured equilibria, ωB97M-V's net reactions are 28 kJ/mol (109%) too favourable for the four in which HF replaces a borate's OH, and 6 (47%) off on average for the rest. Against the NBS tables (Wagman et al., J. Phys. Chem. Ref. Data 11, Suppl. 2, 1982), ωB97M-V in SMD hydrates a lone HF 14 kJ/mol (43%) too weakly, and a water 4 kJ/mol (16%) too strongly, which by itself makes the side with HF too high.", "smiles": "C[Si]1(C)O[SiH2]O[SiH2]O1 + F >> C[Si](C)(F)O[SiH2]O[SiH2]O", "free_energy_at_25_C_kJ_per_mol": {"ωB97M-V": -23.3, "PBE0-D3(BJ)": -23.0, "r²SCAN-D4": -28.9, "LC-ωPBE-D3(BJ)": -19.4, "CCSD(T)": -20.1, "ωB97M-V in C-PCM": -19.7}, "energy_without_thermal_terms_by_ωB97M-V_kJ_per_mol": -57.2}, "starts_in_the_search": 9435, "series": ["Si(CH₃)₂ in a ring of O and SiH₂, in which what changes is the ring's size", "Si(CH₃)₂–O in the ring Si(CH₃)₂O(SiH₂O)₂ with each etchant"], "structures_ang": {"the separate cluster": ["C -1.811 -0.753 -1.315", "Si -0.518 -0.552 -0.012", "C -0.571 -1.838 1.313", "O 0.989 -0.556 -0.724", "Si 2.221 0.526 -0.805", "O 1.743 1.873 0.025", "Si 0.340 2.256 0.810", "O -0.658 0.959 0.678", "H -1.728 0.039 -2.076", "H -2.819 -0.704 -0.870", "H -1.705 -1.729 -1.816", "H -0.432 -2.843 0.882", "H 0.223 -1.665 2.058", "H -1.544 -1.819 1.831", "H 2.480 0.889 -2.212", "H 3.427 -0.033 -0.163", "H -0.276 3.431 0.163", "H 0.639 2.521 2.232"], "the reactants' complex": ["C 1.591 -1.681 -0.208", "Si -0.157 -1.385 0.287", "C -1.081 -2.886 0.836", "O -0.986 -0.663 -0.980", "Si -2.324 0.310 -0.938", "O -2.387 0.954 0.581", "Si -1.431 0.803 1.917", "O -0.209 -0.234 1.506", "F -0.480 3.826 -0.507", "O 2.201 1.302 1.511", "O 1.466 2.426 -0.877", "O 0.862 0.557 -2.788", "H 2.088 -0.749 -0.516", "H 2.152 -2.114 0.636", "H 1.630 -2.394 -1.047", "H -0.590 -3.345 1.710", "H -2.116 -2.629 1.118", "H -1.120 -3.635 0.029", "H -2.163 1.377 -1.940", "H -3.544 -0.486 -1.168", "H -0.844 2.105 2.277", "H -2.235 0.235 3.016", "H 1.290 1.718 -1.546", "H 1.466 0.670 1.640", "H 2.996 0.752 1.451", "H 0.318 3.222 -0.654", "H 1.759 1.977 -0.045", "H 0.241 -0.011 -2.290", "H 1.606 -0.024 -3.011"], "saddle 1": ["C 0.400 0.736 1.985", "Si -0.474 -0.520 0.896", "C -1.850 -1.586 1.583", "O 0.081 -0.924 -0.656", "Si -0.492 -1.006 -2.175", "O -1.965 -0.254 -2.234", "Si -2.671 0.643 -1.025", "O -1.594 0.755 0.186", "F 0.842 -1.749 1.464", "O 2.688 0.967 -1.014", "O 2.972 -1.061 0.272", "O 0.448 2.324 -0.877", "H 1.415 0.943 1.611", "H 0.515 0.321 2.999", "H -0.141 1.690 2.054", "H -2.408 -2.059 0.757", "H -2.570 -0.966 2.141", "H -1.486 -2.386 2.244", "H -0.680 -2.415 -2.587", "H 0.442 -0.326 -3.099", "H -3.921 -0.043 -0.622", "H -2.983 1.988 -1.559", "H 2.138 -1.363 0.763", "H 2.771 0.737 -1.954", "H 1.803 1.453 -0.914", "H 2.788 -0.036 -0.360", "H 3.655 -0.903 0.945", "H 0.582 3.159 -0.403", "H -0.307 1.882 -0.420"], "intermediate 1": ["C -1.978 -0.053 -2.258", "Si -1.211 -0.251 -0.555", "C -1.836 0.668 0.957", "O 0.154 -1.297 -0.424", "Si 1.455 -1.606 -1.370", "O 1.826 -0.252 -2.234", "Si 1.140 1.259 -2.091", "O 0.031 1.180 -0.911", "F -2.213 -1.641 -0.150", "O 1.252 1.878 1.326", "O 1.168 0.172 3.118", "O 0.422 -2.039 2.172", "H -1.302 -0.449 -3.036", "H -2.150 1.008 -2.495", "H -2.931 -0.595 -2.348", "H -1.634 1.747 0.927", "H -2.920 0.510 1.067", "H -1.361 0.258 1.863", "H 2.587 -1.977 -0.494", "H 1.161 -2.693 -2.329", "H 0.569 1.610 -3.413", "H 2.207 2.224 -1.740", "H 0.868 -0.755 2.734", "H 0.742 1.623 0.494", "H 0.305 -1.872 1.202", "H 0.506 0.440 3.780", "H 1.170 0.911 2.333", "H 0.858 2.709 1.634", "H 1.113 -2.717 2.242"], "saddle 2": ["C -1.952 0.534 1.155", "Si -1.382 -0.119 -0.507", "C -2.069 0.488 -2.145", "O -0.091 -1.250 -0.569", "Si 1.231 -1.455 -1.511", "O 1.692 0.007 -2.118", "Si 1.119 1.509 -1.686", "O -0.017 1.292 -0.548", "F -2.484 -1.479 -0.411", "O 1.031 1.608 1.797", "O 1.948 -0.516 2.516", "O 0.282 -2.382 1.898", "H -3.013 0.293 1.321", "H -1.811 1.618 1.256", "H -1.377 0.046 1.960", "H -1.392 0.215 -2.973", "H -3.052 0.046 -2.367", "H -2.163 1.584 -2.156", "H 2.313 -2.021 -0.677", "H 0.933 -2.349 -2.652", "H 0.610 2.157 -2.916", "H 2.248 2.299 -1.137", "H -0.534 -2.344 2.421", "H 1.741 2.265 1.714", "H 2.754 -0.714 2.009", "H 1.278 -1.264 2.307", "H 1.525 0.495 2.153", "H 0.601 1.513 0.873", "H 0.029 -2.076 0.994"], "the products' complex": ["C -2.296 -0.612 -2.161", "Si -1.187 0.688 -1.479", "C -1.009 2.237 -2.461", "O 0.287 0.020 -1.148", "Si 1.858 0.439 -0.871", "O 1.976 1.260 0.536", "Si 1.503 1.474 2.096", "O 0.973 0.071 2.767", "F -1.785 1.120 -0.012", "O 2.065 -2.368 1.933", "O -1.425 -0.850 2.108", "O -0.186 -2.543 0.315", "H -2.352 -1.476 -1.481", "H -1.918 -0.960 -3.135", "H -3.314 -0.214 -2.307", "H -0.565 2.016 -3.445", "H -1.993 2.705 -2.623", "H -0.360 2.961 -1.943", "H 2.627 -0.815 -0.795", "H 2.334 1.324 -1.952", "H 2.688 1.901 2.863", "H 0.426 2.488 2.112", "H 0.039 -0.240 2.563", "H 2.096 -2.998 2.669", "H 1.781 -1.517 2.337", "H -1.095 -1.524 1.462", "H -1.805 -0.151 1.548", "H -0.008 -1.850 -0.346", "H 0.642 -2.586 0.851"]}, "run_times": ["search by a learned potential (OrbMol-v2) plus a model of solvation (29 atoms): 642 s on 32 vCPUs (AMD EPYC).", "convergence of saddles, with the descents to their ends, by B3LYP-D4 in C-PCM water, in PySCF, 2 runs (29 atoms): 716 to 973 s each on 8 vCPUs (AMD EPYC, Intel Xeon).", "relaxation of the lowest candidates by B3LYP-D4 in C-PCM water, in PySCF, 6 runs (18 to 29 atoms): 38 to 528 s each on 8 vCPUs (AMD EPYC).", "vibrations by B3LYP-D4 in C-PCM water, in PySCF, 5 runs (29 atoms): 497 to 674 s each on 32 vCPUs (AMD EPYC).", "search by a learned potential (OrbMol-v2) plus a model of solvation, 3 runs (11 to 20 atoms): 29 to 238 s each on 16 vCPUs (AMD EPYC).", "vibrations by B3LYP-D4 in C-PCM water, in PySCF, 2 runs (18 to 20 atoms): 244 to 311 s each on 16 vCPUs (AMD EPYC).", "relaxation of the lowest candidates by B3LYP-D4 in C-PCM water, in PySCF, 2 runs (2 to 11 atoms): 12 to 117 s each on 4 vCPUs (AMD EPYC).", "vibrations by B3LYP-D4 in C-PCM water, in PySCF, 2 runs (2 to 11 atoms): 7 to 113 s each on 4 vCPUs (AMD EPYC).", "search by a learned potential (OrbMol-v2) plus a model of solvation (2 atoms): 11 s on 4 vCPUs (AMD EPYC).", "def2-TZVPD single points in PySCF, in four functionals in SMD water, and in ωB97M-V also in C-PCM and a vacuum, 5 runs (29 atoms): 621 to 755 s each on 8 vCPUs (AMD EPYC).", "def2-TZVPD single points in PySCF, in four functionals in SMD water, and in ωB97M-V also in C-PCM and a vacuum, 4 runs (2 to 20 atoms): 11 to 420 s each on 4 vCPUs (AMD EPYC, Intel Xeon)."]}